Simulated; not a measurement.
{"formula": "La5Co2Zn2", "space_group": "Cmce", "property": "electric field gradients and quadrupole couplings", "method": {"name": "r²SCAN", "program": "dft", "known_error": "In our tests on 74 crystals, 83 quadrupole couplings of various elements lay typically 10% from the measured ones, and within 25% four times in five, though small ones can be far off."}, "notes": ["The gradients are for atoms at rest. Vzz is the tensor's principal value of largest size. A coupling is the size of eQVzz/h, for the isotope's tabulated quadrupole moment Q (Stone, IAEA, INDC(NDS)-0833, 2021). A site's number counts its element's sites in the structure's order.", "The remaining notes are on the crystal's structure and ground state.", "r²SCAN puts the magnetic metals Cr, Fe and Co too low in energy beside many of their compounds, so one that has been made can seem unstable, most of all where that element is among its competing phases."], "caution": "Some of these results are doubtful; see the notes after them.", "structure": {"cell": {"a": 15.549, "b": 6.738, "c": 8.935}, "sites": [["La", "4a", 0, 0, 0], ["La", "16g", 0.1224, 0.1306, 0.323], ["Co", "8f", 0, 0.1399, 0.6016], ["Zn", "8d", 0.2063, 0, 0]], "relaxed_in": "r²SCAN", "starting_structure": "a calculated one from the Alexandria database"}, "values": {"sites": {"La1": {"Vzz_1e21_V_per_m2": 14.2, "asymmetry": 0.5, "isotope": "139La", "quadrupole_coupling_size_MHz": 70.6, "highest_NQR_line_MHz": 14.8}, "La2": {"Vzz_1e21_V_per_m2": 8.05, "asymmetry": 0.11, "isotope": "139La", "quadrupole_coupling_size_MHz": 40.1, "highest_NQR_line_MHz": 8.58}, "Co": {"Vzz_1e21_V_per_m2": -8.53, "asymmetry": 0.56, "Vzz_axis": "at 86° to its shortest bond (to La)", "isotope": "59Co", "quadrupole_coupling_size_MHz": 86.7, "highest_NQR_line_MHz": 18.0}, "Zn": {"Vzz_1e21_V_per_m2": 3.4, "asymmetry": 0.2, "isotope": "67Zn", "quadrupole_coupling_size_MHz": 10.0, "highest_NQR_line_MHz": 2.98}}}, "ground_state": {"method": "r²SCAN", "program": "dft", "energy_above_hull_meV_per_atom": 128, "magnetic_order": "none"}, "notes_on_the_results": {"notes": ["By Löwdin's projections, Co's d orbitals hold 7.98 electrons, and dxy + dx²−y² − (dxz + dyz)/2 − dz² is +0.03, with z along the axis of Vzz. These counts move charge from anions to cations, so they compare only between sites with like neighbours, and to about 0.03 electron. A positive imbalance makes Vzz more positive, but uneven p orbitals, which aren't counted, often outweigh it.", "At La1, La2 and Zn, a coarser mesh of k-points may change the gradient by up to a quarter, or by 0.04 × 10²¹ V/m² where it is small."]}, "run_times": {"this_property": ["r²SCAN single point with electric field gradients, 2 runs (18 atoms): 51 s (240 k-points) and 62 s (384 k-points) on 16 vCPUs (Intel Xeon).", "r²SCAN single point (18 atoms, 240 k-points): 51 s on 16 vCPUs (Intel Xeon).", "Together these used 44 vCPU-minutes."]}}